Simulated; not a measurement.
{"formula": "Nb3SeBr4Cl3", "space_group": "P3m1", "property": "effective masses", "method": {"name": "r²SCAN+rVV10 without spin–orbit coupling or phonons, as the bare bands' conductivity masses, averaged over each edge's carriers at 300 K", "program": "The DFT code and BoltzTraP2 26.3.1"}, "notes": ["A carrier's mass is the harmonic mean over directions.", "The distance to the next band is the least at one k-point, among the states within 0.1 eV of the edge."], "caution": "Some of these results are doubtful; see the notes after them.", "structure": {"cell": {"a": 7.044, "c": 6.299}, "sites": [["Nb", "3d", 0.1354, 0.8646, 0], ["Se", "1a", 0, 0, 0.3005], ["Br", "1b", "1/3", "2/3", 0.7678], ["Br", "3d", 0.5019, 0.4981, 0.2288], ["Cl", "3d", 0.8349, 0.1651, 0.7537]], "relaxed_in": "r²SCAN+rVV10", "starting_structure": "a calculated one, made by putting other elements into a structure from the Materials Project or the Crystallography Open Database and relaxing it with the learned potential PET-OMat"}, "values": {"electron_mass_mₑ": 3.3, "electron_masses_by_direction_mₑ": {"in the ab plane": 6.3, "along c": 1.7}, "electron_density_of_states_mass_mₑ": 6.0, "effective_density_of_conduction_states_at_300_K_per_cm3": 3.7e+20, "conduction_bottom_at": "M", "distance_to_the_next_conduction_band_eV": 0.67, "hole_mass_mₑ": 8.4, "hole_masses_by_direction_mₑ": {"in the ab plane": 8.0, "along c": 9.5}, "hole_density_of_states_mass_mₑ": 12, "effective_density_of_valence_states_at_300_K_per_cm3": 1e+21, "valence_top_at": "M", "distance_to_the_next_valence_band_eV": 0.0}, "ground_state": {"method": "r²SCAN+rVV10", "program": "dft", "energy_above_hull_meV_per_atom": 0, "magnetic_order": "none"}, "notes_on_the_results": {"notes": ["The gap of these bands, 0.98 eV, is well under HSE06's with spin–orbit coupling, 1.65, so their edges may be other states than the real ones, or have other shapes.", "The remaining notes are on the crystal's structure and ground state.", "At its size, the gap in r²SCAN+rVV10 is typically 20 to 40% too narrow, by our tests, and can be under half the real one."], "on_the_method": {"known_error": "We have no test on bands as narrow as its electrons' and holes', whose masses depend strongly on the functional, and whose real carriers often hop as small polarons."}}, "run_times": {"this_property": ["r²SCAN+rVV10 single point with band energies (11 atoms, 48 k-points, bands at 31 k-points): 14 s on 4 vCPUs (Intel Xeon).", "r²SCAN+rVV10 single point with band energies, 3 runs (11 atoms, 48 k-points): from 11 s (bands at 133 k-points) to 28 s (bands at 320 k-points) on 16 vCPUs (Intel Xeon), summing to 64 s.", "BoltzTraP2, band interpolation and Boltzmann transport (11 atoms, 3 bands, 136 irreducible k-points): 4 s on 4 vCPUs (AMD EPYC).", "Together these used 18 vCPU-minutes."]}}